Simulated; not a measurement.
{"formula": "C17H14N2O4", "space_group": "P-1", "property": "refractive index and optical absorption", "method": {"name": "r²SCAN+rVV10 by independent particles, moved to HSE06's gap, without excitons, local fields, phonons or spin–orbit coupling", "program": "dft", "known_error": "In our tests on three crystals of molecules or rare-gas atoms the refractive index was 6 to 9% too high, partly because their relaxed cells are denser than the measured ones."}, "notes": ["Local fields, which are strong in a molecule or a molecular ion, would lower the index most along its bonds, and can halve the birefringence, though they hardly changed a carbonate's.", "The onsets rest on HSE06's gap, which is too narrow in such crystals, and leave out excitons, which lower a real edge and so take back much of that error, or reverse it. In our two tests, that gap lay 0.3 and 0.4 eV above the measured edge of absorption.", "Coordinates of k are in the reciprocal axes of the conventional cell.", "The remaining notes are on the crystal's structure and ground state.", "In a crystal of molecules, the gap in r²SCAN+rVV10 was typically 35 to 45% narrower than by G₀W₀ in our tests."], "values": {"refractive_index_at_long_wavelengths": 1.88, "electronic_permittivity": 3.61, "refractive_index_at_589_nm": 1.97, "refractive_index_at_589_nm_by_polarisation": {"at 41° from b": 1.53, "at 19° from a": 1.97, "at 34° from c": 2.41}, "birefringence_at_long_wavelengths": 0.705, "birefringence_at_589_nm": 0.88, "abbe_number": 11, "onset_of_direct_absorption_at_1_per_μm_eV": 3.14, "onset_above_band_gap_eV": 0.01, "onset_of_direct_absorption_at_10_per_μm_eV": 3.35, "direct_absorption_at_589_nm_per_μm": 0, "efficiency_of_an_ideal_solar_cell_0.5_μm_thick_by_direct_absorption_percent": 3.0}, "structure": {"cell": {"a": 6.339, "b": 7.086, "c": 15.904, "alpha": 86.34, "beta": 79.4, "gamma": 70.94}, "sites": [["C", "2i", 0.017, 0.438, 0.1637], ["C", "2i", 0.0669, 0.2578, 0.4454], ["C", "2i", 0.0921, 0.97, 0.6415], ["C", "2i", 0.0935, 0.6395, 0.8873], ["C", "2i", 0.0945, 0.4843, 0.7564], ["C", "2i", 0.116, 0.0552, 0.3231], ["C", "2i", 0.1404, 0.8934, 0.1847], ["C", "2i", 0.1964, 0.1702, 0.3696], ["C", "2i", 0.2131, 0.8732, 0.5662], ["C", "2i", 0.2405, 0.9711, 0.2394], ["C", "2i", 0.2539, 0.8211, 0.1052], ["C", "2i", 0.3158, 0.638, 0.8569], ["C", "2i", 0.3162, 0.4827, 0.7255], ["C", "2i", 0.4239, 0.5616, 0.7769], ["C", "2i", 0.43, 0.0989, 0.8723], ["C", "2i", 0.4376, 0.3898, 0.6422], ["C", "2i", 0.4613, 0.9719, 0.2079], ["H", "2i", -0.031, 0.8897, 0.2032], ["H", "2i", 0.0102, 0.4253, 0.7161], ["H", "2i", 0.1295, 0.3435, 0.4831], ["H", "2i", 0.1696, 0.2752, 0.0214], ["H", "2i", 0.161, 0.0676, 0.6692], ["H", "2i", 0.1898, 0.435, 0.1399], ["H", "2i", 0.1843, 0.7608, 0.06], ["H", "2i", 0.2618, 0.0975, 0.9004], ["H", "2i", 0.2828, 0.652, 0.441], ["H", "2i", 0.3559, 0.1974, 0.3475], ["H", "2i", 0.3768, 0.8868, 0.5376], ["H", "2i", 0.4001, 0.6938, 0.8983], ["H", "2i", 0.4032, 0.4418, 0.2465], ["H", "2i", 0.4476, 0.9706, 0.7545], ["O", "2i", -0.0055, 0.7181, 0.9647], ["O", "2i", 0.3685, 0.5749, 0.3842], ["O", "2i", 0.3668, 0.2866, 0.6027], ["O", "2i", 0.43, 0.2426, -0.0012], ["N", "2i", 0.1369, 0.7596, 0.5237], ["N", "2i", 0.4676, 0.8251, 0.0771]], "relaxed_in": "r²SCAN+rVV10", "starting_structure": "a measured one from the Crystallography Open Database"}, "ground_state": {"method": "r²SCAN+rVV10", "program": "dft", "energy_above_hull_meV_per_atom": 243, "magnetic_order": "none"}, "notes_on_the_results": {"notes": ["Every transition is moved up by 0.71 eV, which makes the least direct gap 3.14 eV, as in HSE06. That is also its band gap, to within 0.02 eV.", "The transition across r²SCAN+rVV10's least direct gap, at the zone-boundary point k = (0.5, 0, 0), is weak: its Kane energy 2|p|²/m is 0.27 eV, as a mean over polarisations. The first transition at that point whose mean Kane energy is 1 eV or more lies 0.60 eV higher.", "Some polarisation reaches 1 per μm at 3.14 eV, and at 4.05 eV all of them do, a spread of 0.91 eV. The first polarisation lies at 48° from c and the last at 40° from b, 75° apart. In between, the strongest absorption falls back to 0.79 per μm, at 3.52 eV.", "Up to 10 eV, the mean ε₂, smoothed by 0.1 eV, has 7 peaks, of which the lowest in energy and the most prominent are 3.9 at 3.7 eV, 3.4 at 4.7 eV, 3.6 at 5.3 eV and 1.6 at 8.1 eV.", "The mean indices, the absorption, its onsets and the efficiency are from n and k averaged over the three principal polarisations, whose permittivities are the eigenvalues of the complex tensor. The electronic permittivity is the mean of those eigenvalues in the static limit, and so needn't be the mean index squared.", "Sunlight (AM1.5G) offers 1.2 mA/cm² above the band gap of 3.13 eV, of which a film 500 nm thick on a mirror, with no reflection at its front, absorbs 1.2. With only the radiative loss of a perfect absorber with that gap, a film's efficiency would be 3.0%.", "The remaining notes are on the crystal's structure and ground state.", "Its volume ends 7% smaller than in the measured structure from which it began. The calculation leaves out thermal and zero-point expansion."]}, "run_times": {"this_property": ["HSE06 single point with band energies (74 atoms, 18 k-points, bands at 7 k-points): 71 s on 32 vCPUs (Intel Xeon).", "r²SCAN+rVV10 single point with independent-particle optics (74 atoms, 30 k-points, 284 bands, k·p interpolation between the k-points): 50 s on 16 vCPUs (AMD EPYC).", "r²SCAN+rVV10 single point with independent-particle optics (74 atoms, 30 k-points, 1 k-point for the optics, 94 empty bands): 41 s on 16 vCPUs (AMD EPYC).", "Together these used 62 vCPU-minutes."]}}